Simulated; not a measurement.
{"material": "amorphous SiO₂/largely crystalline HfO₂ with an oxide layer of 50% Lu and 50% Yb", "family": "dipole layers between amorphous silica and largely crystalline hafnia", "design": {"dopant": "Lu", "codopant": "Yb", "share": 50}, "added_cations_1e14_per_cm2": {"Lu": 3.63, "Yb": 3.63}, "method": "Learned potentials made this structure. NEP89 quenched the two films, and PET-MAD relaxed them, and then, with every mass set to 25 u, melted the middle of the stack at 5000 K, held it at 3200 K for 4.5 ps, cooled it to 1400 K in 9 ps and then to 100 K, and relaxed it. r²SCAN in VASP at 420 eV (PAW, Γ point, dipole correction) then relaxed it for up to 12 steps, towards 0.12 eV/Å. Atoms tagged 0 stayed where the potentials put them, and those tagged 2 moved as one body. A threshold shift is the vacuum step of a blank, which is the same stack with a layer of HfO₂, less this stack's. The learned potential is poor for open 4f shells, so it melted Lu in place of Yb, and only the DFT relaxation tells the two apart. There Yb is trivalent, with its 4f electrons held in the core, so their levels are left out of the gap. Our DFT code has no PAW file of Eu, Gd or Yb with 4f in the core, so VASP calculated these cells. The undoped ones are our DFT code's.", "check_against_measurements": "This method missed its check: for six elements, differences between mean shifts were 0.32 V off, where 0.25 was allowed and predicting no change gives 0.44. That supports a large change's direction, and not its size. The other quantities are unchecked. No measured shift was compared for Lu. No measured shift was compared for Yb.", "limits": "There is no silicon channel, gate metal or fixed charge, and the layer was put at the interface by hand. The potentials have no explicit long-range electrostatics. PET-MAD's energies favour large dipoles more than r²SCAN's do, so it probably exaggerates differences between layers. The slab's free faces can set its gap. The melt's height is fixed by an assumed volume for each oxide, which the added thickness mostly repeats.", "note": "This is one small glass. Its step scatters from glass to glass by 0.6 to 1.2 V, depending on the layer, so only the mean of many is a prediction. A state's shares are of its weight inside VASP's PAW spheres, and another division would give other shares.", "zero_of_the_shifts": "The blank only adds HfO₂ to HfO₂, which should shift nothing, yet its vacuum step lies 0.26 ± 0.05 V from that of the stack with no layer, for an unknown cause. So the zero of these shifts is unsure by about that much, and those from the blank were mostly more negative than the measured ones.", "threshold_shift_of_all_cells_V": {"mean": -0.288, "standard_error": 0.083, "cells": 128, "mean_from_the_stack_with_no_layer": -0.023}, "r2SCAN": {"vacuum_step_hafnia_less_silica_eV": -2.484, "slab_gap_eV": 3.54, "highest_filled_state_shares": {"O": 0.97, "Si": 0.01, "Hf": 0.0, "Yb": 0.0, "Lu": 0.02}, "lowest_empty_state_shares": {"O": 0.15, "Si": 0.0, "Hf": 0.85, "Yb": 0.0, "Lu": 0.0}, "threshold_shift_V": 0.655, "largest_force_left_eV_per_angstrom": 0.218, "dopants": {"Lu": {"effective_coordination_number": 4.88, "oxygen_bond_angstrom": 2.152, "share_of_its_oxygens_on_Si": 0.71, "share_of_its_oxygens_on_Hf": 0.29}, "Yb": {"effective_coordination_number": 5.79, "oxygen_bond_angstrom": 2.234, "share_of_its_oxygens_on_Si": 0.38, "share_of_its_oxygens_on_Hf": 0.71}}, "Si_O_Si_bridges": 40, "oxygens_on_one_Si": 16, "O_O_bonds": 0}, "structure_from_the_learned_potentials": {"cell_angstrom": [10.5, 10.5, 29.0], "elements": "O O Si O O Si O O O O Si Si O Si O O Si Si Si O Si O O O Si Si O O O O Si Si O O O O Si O O O O O Si O Si Si O Si O O O O Si O O O O O O O O Si O Si Si Si O O Si O O O O O Hf O O O O O O Hf Hf Hf Hf O Hf Hf O O O O O O O Hf O Hf O O O O O O Hf O Hf Hf O O Hf O Hf O O O O O Hf Hf Hf O O Hf O O O Hf O O O Hf Hf O O Hf O O O O Hf Hf O O O Yb Lu O Yb O O Yb Lu O Yb O Lu O O O Lu O O O", "tags": "10011100110111100111001010010100011010000001010000110001011001111111010121122121211112211111222221211221122211222122111111112222111221221211222211111111111111111111", "positions_angstrom": [[8.504, 2.974, 12.31], [4.109, 6.675, 7.412], [1.584, 4.051, 7.936], [6.18, 5.535, 16.525], [6.533, 3.627, 10.66], [2.678, 4.894, 10.85], [2.352, 7.379, 5.659], [8.678, 5.124, 7.553], [1.512, 2.165, 19.239], [8.9, 3.758, 9.664], [1.629, 8.667, 6.38], [3.453, 7.88, 16.173], [3.166, 1.34, 12.597], [1.141, 9.196, 9.416], [5.713, 8.455, 12.619], [1.655, 8.47, 8.006], [7.398, 9.168, 8.469], [1.531, 10.393, 15.46], [6.324, 6.949, 12.831], [6.606, 6.239, 11.369], [3.836, 0.393, 6.238], [2.869, 3.189, 7.468], [2.618, 8.6, 12.459], [0.127, 3.354, 7.772], [1.48, 7.614, 11.963], [7.943, 5.652, 6.189], [7.91, 9.407, 5.369], [2.528, 9.931, 9.841], [6.96, 10.434, 7.549], [0.761, 8.136, 10.585], [5.672, 6.67, 7.832], [6.789, 10.482, 5.928], [5.194, 10.15, 5.687], [10.368, 10.248, 9.446], [4.146, 3.029, 14.583], [5.534, 3.272, 6.594], [9.035, 0.022, 10.414], [0.074, 8.82, 5.892], [6.182, 8.06, 8.528], [6.534, 6.389, 6.501], [7.602, 4.289, 5.316], [2.514, 9.981, 5.986], [3.943, 3.288, 6.238], [2.813, 1.907, 10.048], [9.007, 8.393, 6.095], [3.755, 1.566, 14.134], [3.984, 0.674, 7.843], [2.973, 6.073, 6.406], [8.116, 2.613, 7.219], [3.692, 1.853, 5.484], [2.487, 3.713, 11.929], [1.877, 4.504, 9.495], [9.042, 3.619, 8.067], [3.614, 4.779, 5.584], [7.008, 1.477, 5.283], [2.913, 6.403, 15.73], [8.846, 6.849, 5.542], [2.039, 6.157, 11.605], [8.264, 1.428, 10.2], [8.65, 8.45, 7.693], [5.913, 5.393, 8.8], [3.614, 0.613, 9.423], [0.698, 1.809, 11.871], [8.04, 2.95, 10.791], [2.19, 2.178, 11.544], [5.864, 5.09, 10.417], [7.583, 7.493, 13.947], [4.272, 5.124, 10.703], [7.038, 2.917, 6.053], [7.898, 9.447, 9.955], [1.665, 5.462, 7.158], [4.879, 0.236, 10.304], [0.483, 5.871, 23.71], [9.206, 4.046, 18.052], [2.576, 4.05, 19.363], [8.123, 7.612, 21.701], [5.403, 0.617, 21.896], [9.505, 2.124, 15.625], [8.168, 2.36, 23.656], [4.014, 9.33, 20.025], [0.478, 2.371, 23.715], [5.449, 9.46, 18.31], [2.542, 7.64, 19.498], [10.467, 5.713, 18.214], [5.481, 5.584, 18.451], [0.476, 9.373, 23.717], [6.876, 4.111, 23.283], [7.78, 7.578, 19.665], [9.339, 9.313, 19.921], [9.821, 5.839, 16.184], [8.962, 7.509, 18.059], [6.351, 3.702, 18.794], [8.123, 4.109, 21.698], [8.168, 9.357, 23.662], [5.402, 4.116, 21.893], [1.625, 7.622, 23.288], [0.153, 0.619, 21.899], [2.748, 0.606, 19.568], [2.873, 7.628, 21.701], [3.985, 2.381, 19.958], [9.071, 0.523, 17.874], [8.123, 0.608, 21.703], [5.402, 7.62, 21.895], [8.975, 2.296, 20.075], [5.131, 2.311, 17.933], [0.151, 7.621, 21.901], [4.287, 2.367, 22.182], [6.874, 7.612, 23.286], [3.974, 0.537, 17.938], [6.308, 2.199, 16.353], [1.623, 0.621, 23.291], [8.172, 5.856, 23.656], [9.539, 2.366, 22.185], [6.369, 0.974, 18.804], [5.726, 2.365, 23.71], [2.919, 9.373, 23.661], [3.686, 8.023, 17.807], [3.999, 4.116, 17.834], [8.085, 4.125, 19.658], [10.358, 9.174, 17.967], [7.891, 1.042, 16.183], [2.242, 8.879, 15.613], [6.833, 5.81, 19.938], [8.069, 0.477, 19.662], [2.874, 4.119, 21.697], [2.924, 5.872, 23.652], [2.921, 2.374, 23.659], [9.541, 5.865, 22.184], [1.516, 5.852, 19.68], [1.464, 9.457, 19.354], [4.007, 5.963, 19.866], [9.537, 9.368, 22.188], [6.872, 0.612, 23.288], [6.725, 9.816, 16.698], [5.73, 5.865, 23.707], [4.291, 5.868, 22.179], [4.867, 8.197, 15.581], [0.153, 4.116, 21.899], [9.336, 5.832, 20.022], [1.284, 4.226, 17.749], [1.628, 4.119, 23.286], [4.286, 9.369, 22.186], [5.726, 9.364, 23.714], [2.874, 0.626, 21.704], [6.777, 9.328, 19.867], [0.07, 2.411, 17.513], [9.717, 1.623, 13.321], [6.266, 7.531, 18.206], [7.954, 6.897, 16.184], [0.924, 0.188, 16.95], [4.872, 0.384, 13.962], [9.382, 8.989, 13.659], [4.197, 9.831, 12.029], [1.058, 7.488, 17.758], [6.184, 9.411, 14.571], [0.457, 10.386, 14.275], [0.788, 7.047, 15.33], [2.628, 1.045, 15.2], [9.73, 8.521, 15.836], [9.299, 10.294, 11.994], [4.571, 4.972, 15.193], [0.385, 7.458, 13.218], [5.436, 5.92, 13.653], [8.007, 0.133, 14.404]]}, "structure_after_r2SCAN": {"cell_angstrom": [10.5, 10.5, 29.0], "elements": "O O Si O O Si O O O O Si Si O Si O O Si Si Si O Si O O O Si Si O O O O Si Si O O O O Si O O O O O Si O Si Si O Si O O O O Si O O O O O O O O Si O Si Si Si O O Si O O O O O Hf O O O O O O Hf Hf Hf Hf O Hf Hf O O O O O O O Hf O Hf O O O O O O Hf O Hf Hf O O Hf O Hf O O O O O Hf Hf Hf O O Hf O O O Hf O O O Hf Hf O O Hf O O O O Hf Hf O O O Yb Lu O Yb O O Yb Lu O Yb O Lu O O O Lu O O O", "tags": "10011100110111100111001010010100011010000001010000110001011001111111010121122121211112211111222221211221122211222122111111112222111221221211222211111111111111111111", "positions_angstrom": [[8.412, 2.696, 12.308], [4.109, 6.675, 7.412], [1.584, 4.051, 7.936], [6.154, 4.781, 16.138], [6.567, 3.307, 10.452], [2.77, 4.617, 10.84], [2.352, 7.379, 5.659], [8.678, 5.124, 7.553], [1.61, 1.332, 19.035], [8.927, 3.695, 9.679], [1.629, 8.667, 6.38], [3.448, 7.276, 15.899], [3.005, 0.881, 12.418], [1.268, 9.042, 9.47], [5.75, 8.048, 12.344], [1.655, 8.47, 8.006], [7.398, 9.168, 8.469], [1.633, 9.817, 15.3], [6.412, 6.577, 12.626], [6.797, 5.83, 11.246], [3.836, 0.393, 6.238], [2.869, 3.189, 7.468], [2.688, 8.366, 12.482], [0.127, 3.354, 7.772], [1.616, 7.341, 11.929], [7.943, 5.652, 6.189], [7.91, 9.407, 5.369], [2.724, 9.699, 9.881], [6.96, 10.434, 7.549], [0.919, 7.891, 10.552], [5.672, 6.67, 7.832], [6.789, 10.482, 5.928], [5.194, 10.15, 5.687], [10.519, 10.09, 9.528], [4.125, 2.482, 14.277], [5.534, 3.272, 6.594], [9.15, -0.141, 10.408], [0.074, 8.82, 5.892], [6.182, 8.06, 8.528], [6.534, 6.389, 6.501], [7.602, 4.289, 5.316], [2.514, 9.981, 5.986], [3.943, 3.288, 6.238], [2.57, 1.696, 9.972], [9.007, 8.393, 6.095], [3.769, 1.005, 13.869], [3.984, 0.674, 7.843], [2.973, 6.073, 6.406], [8.116, 2.613, 7.219], [3.692, 1.853, 5.484], [2.512, 3.428, 11.905], [1.893, 4.414, 9.505], [9.042, 3.619, 8.067], [3.614, 4.779, 5.584], [7.008, 1.477, 5.283], [3.016, 5.838, 15.282], [8.846, 6.849, 5.542], [2.289, 5.931, 11.61], [8.494, 1.295, 10.122], [8.65, 8.45, 7.693], [5.913, 5.393, 8.8], [3.62, 0.569, 9.408], [0.572, 1.691, 11.962], [8.101, 2.758, 10.739], [2.068, 1.915, 11.525], [5.931, 4.786, 10.297], [7.626, 7.094, 13.734], [4.364, 4.735, 10.663], [7.038, 2.917, 6.053], [7.937, 9.369, 9.953], [1.665, 5.462, 7.158], [4.926, 0.33, 10.272], [0.524, 4.954, 23.31], [9.196, 3.28, 17.688], [2.607, 3.199, 19.028], [8.164, 6.696, 21.301], [5.444, -0.3, 21.496], [9.38, 1.454, 15.597], [8.208, 1.444, 23.256], [4.053, 8.441, 19.667], [0.518, 1.454, 23.315], [5.506, 8.528, 17.765], [2.561, 6.754, 19.163], [10.478, 4.882, 17.844], [5.496, 4.688, 18.07], [0.517, 8.457, 23.316], [6.916, 3.195, 22.883], [7.792, 6.718, 19.295], [9.361, 8.414, 19.61], [9.808, 5.169, 15.844], [9.012, 6.701, 17.743], [6.396, 2.834, 18.329], [8.164, 3.193, 21.298], [8.208, 8.441, 23.261], [5.443, 3.2, 21.493], [1.666, 6.706, 22.887], [0.194, -0.298, 21.499], [2.805, -0.316, 19.182], [2.914, 6.711, 21.3], [4.1, 1.445, 19.584], [9.203, -0.391, 17.61], [8.164, -0.308, 21.303], [5.443, 6.703, 21.495], [9.048, 1.422, 19.637], [5.116, 1.446, 17.557], [0.191, 6.705, 21.5], [4.328, 1.451, 21.782], [6.914, 6.696, 22.886], [4.082, -0.38, 17.606], [6.114, 1.218, 15.885], [1.664, -0.295, 22.89], [8.213, 4.94, 23.256], [9.579, 1.45, 21.784], [6.611, 0.177, 18.165], [5.767, 1.448, 23.31], [2.96, 8.456, 23.26], [3.718, 7.092, 17.52], [4.008, 3.251, 17.496], [8.091, 3.267, 19.271], [10.423, 8.35, 17.638], [7.85, 0.29, 16.094], [2.196, 8.235, 15.423], [6.864, 4.927, 19.534], [8.105, -0.44, 19.292], [2.915, 3.203, 21.297], [2.965, 4.955, 23.251], [2.962, 1.458, 23.259], [9.581, 4.949, 21.784], [1.54, 4.985, 19.338], [1.51, 8.556, 19.051], [4.053, 5.034, 19.527], [9.577, 8.452, 21.787], [6.913, -0.305, 22.887], [7.04, 8.798, 16.372], [5.771, 4.949, 23.307], [4.332, 4.952, 21.778], [4.839, 7.982, 15.582], [0.193, 3.2, 21.499], [9.36, 4.956, 19.661], [1.274, 3.352, 17.464], [1.669, 3.203, 22.885], [4.327, 8.452, 21.786], [5.766, 8.448, 23.314], [2.914, -0.291, 21.304], [6.791, 8.482, 19.39], [0.046, 1.557, 17.436], [9.578, 1.29, 13.323], [6.325, 6.626, 17.811], [7.892, 6.284, 15.894], [1.103, -0.466, 16.84], [4.929, -0.082, 13.531], [9.489, 8.589, 13.537], [4.25, 9.462, 11.687], [1.111, 6.627, 17.419], [6.191, 8.956, 14.269], [0.492, 9.986, 14.195], [0.805, 6.364, 15.07], [2.836, 0.365, 15.057], [9.888, 7.893, 15.632], [9.364, 10.044, 11.974], [4.593, 4.386, 14.776], [0.454, 7.055, 13.073], [5.465, 5.614, 13.464], [8.01, -0.409, 14.247]]}, "run_times": ["melt and quench of 2 cells with the learned potential PET-MAD, 64 runs (164 atoms): 2,031 to 5,452 s each on 4 vCPUs (AMD EPYC, Intel Xeon).", "r²SCAN relaxation in VASP, 128 runs (164 atoms): 2,058 to 8,592 s each on 16 vCPUs (AMD EPYC, Intel Xeon).", "HSE06 single point in VASP, 4 runs (164 atoms): 1,301 to 2,022 s each on 16 vCPUs (AMD EPYC, Intel Xeon)."]}